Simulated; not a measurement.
{"formula": "Cu2Fe3Sn(PO4)6", "space_group": "P1", "property": "magnetic ground state among collinear orders", "method": {"name": "r²SCAN+U (U = 2.5 eV on Fe)", "program": "dft", "known_error": "On oxides and halides with a U in our tests, it told rightly whether a magnet has a net moment or is an antiferromagnet in 158 of 184, missed measured ordered moments by 0.3 μB on average, and gave an order to 10 of 11 that really have none. Its competing phases and elements may have used any of our builds. Put on one zero, their energies agreed within 0.13 meV per atom in nine of ten, but about one magnetic run in fifty ended in another state."}, "notes": ["The moments are spins alone, and a site's is that within a sphere whose radius is about 0.4 of its atom's shortest bond.", "A label such as Cu2 counts that element's sites, in the structure's order.", "The values with spin–orbit coupling rest on a further run, with no atom moved and the spins started along c. All the others leave it out.", "Moments that are too large can reverse the polarisation's sign, as they do in iron.", "r²SCAN binds monovalent Cu in oxides too weakly against divalent Cu and the metal, by about 0.1 eV for each Cu atom in our test against measurement. So it makes Cu₂O unstable against CuO and Cu, though the real one is stable."], "caution": "Some of these results are doubtful; see the notes after them.", "structure": {"cell": {"a": 8.33, "b": 8.386, "c": 8.569, "alpha": 118.88, "beta": 91.67, "gamma": 118.21}, "sites": [["Cu", "1a", 0, 0, 0], ["Cu", "1a", 0.5, 0.0118, 0.507], ["Fe", "1a", 0.1415, 0.7066, 0.8495], ["Fe", "1a", 0.3597, 0.2947, 0.6514], ["Fe", "1a", 0.8589, 0.2955, 0.1516], ["Sn", "1a", 0.6375, 0.7119, 0.3526], ["P", "1a", 0.0595, 0.7949, 0.5417], ["P", "1a", 0.2395, 0.4741, 0.0305], ["P", "1a", 0.4515, 0.1997, 0.2494], ["P", "1a", 0.5466, 0.7964, 0.7536], ["P", "1a", 0.7568, 0.5235, 0.9639], ["P", "1a", 0.9472, 0.2126, 0.4624], ["O", "1a", 0.0239, 0.5762, 0.3929], ["O", "1a", 0.0647, 0.8339, 0.738], ["O", "1a", 0.0816, 0.2961, 0.0532], ["O", "1a", 0.1051, 0.191, 0.5194], ["O", "1a", 0.1635, 0.5752, 0.9711], ["O", "1a", 0.2534, 0.0289, 0.0881], ["O", "1a", 0.2584, 0.9742, 0.5615], ["O", "1a", 0.3161, 0.3614, 0.8891], ["O", "1a", 0.3903, 0.8248, 0.8199], ["O", "1a", 0.3933, 0.6652, 0.2298], ["O", "1a", 0.4407, 0.1668, 0.4127], ["O", "1a", 0.4872, 0.4223, 0.3163], ["O", "1a", 0.5054, 0.5728, 0.682], ["O", "1a", 0.5577, 0.8361, 0.5907], ["O", "1a", 0.6013, 0.3371, 0.7694], ["O", "1a", 0.6114, 0.1795, 0.1838], ["O", "1a", 0.6874, 0.6477, 0.1097], ["O", "1a", 0.7423, 0.034, 0.4435], ["O", "1a", 0.7461, 0.9696, 0.9129], ["O", "1a", 0.8293, 0.4243, 0.0302], ["O", "1a", 0.8991, 0.8186, 0.4894], ["O", "1a", 0.9169, 0.703, 0.9443], ["O", "1a", 0.937, 0.169, 0.264], ["O", "1a", 0.9753, 0.4283, 0.6067]], "relaxed_in": "r²SCAN+U (U = 2.5 eV on Fe)", "starting_structure": "a calculated one from the Alexandria database"}, "values": {"magnetic_order": "ferrimagnetic", "kind_of_order_is_decided_in_this_method": false, "net_moment_μB_per_formula_unit": 4.38, "magnetisation_T": 0.12, "site_moments_μB": {"Cu2": 0.78, "Cu1": -0.87, "Fe2": -4.0, "Fe1": 3.96, "Fe3": 3.96, "O5": 0.07, "O9": 0.06, "O24": 0.04, "O14": 0.05, "O18": 0.05, "O13": -0.07, "O4": -0.08, "O8": -0.08, "O1": 0.05, "O20": 0.07, "O16": 0.06, "O15": -0.04, "O19": -0.04}, "spin_polarisation_at_fermi_level_percent": -9, "with_spin_orbit": {"sizes_of_spin_moments_μB": {"Cu": 0.82, "Fe": 3.97}, "net_spin_moment_μB_per_formula_unit": 4.38}, "without_it_on_the_same_k_points": {"sizes_of_spin_moments_μB": {"Cu": 0.83, "Fe": 3.97}, "net_spin_moment_μB_per_formula_unit": 4.38}, "list_of_orders": [{"order": "the ground state's order (spins opposed in all of the Cu2–Fe2 pairs at 2.90 Å, all of the Cu1–Fe1 pairs at 2.98 Å, all of the Cu1–Fe3 pairs at 2.99 Å, all of the Fe1–Fe2 pairs at 4.31 Å and none of the Cu2–Fe1 pairs at 4.92 Å)", "energy_meV_per_magnetic_atom": -45}, {"order": "Cu opposed to Fe (spins opposed in all of the Cu2–Fe2 pairs at 2.90 Å, all of the Cu1–Fe1 pairs at 2.98 Å, all of the Cu1–Fe3 pairs at 2.99 Å, none of the Fe1–Fe2 pairs at 4.31 Å and all of the Cu2–Fe1 pairs at 4.92 Å)", "energy_meV_per_magnetic_atom": -43}, {"order": "spins opposed in none of the Cu2–Fe2 pairs at 2.90 Å, all of the Cu1–Fe1 pairs at 2.98 Å, all of the Cu1–Fe3 pairs at 2.99 Å, none of the Fe1–Fe2 pairs at 4.31 Å and none of the Cu2–Fe1 pairs at 4.92 Å", "energy_meV_per_magnetic_atom": -36}, {"order": "parallel spins", "energy_meV_per_magnetic_atom": 0}]}, "ground_state": {"method": "r²SCAN+U", "program": "dft", "energy_above_hull_meV_per_atom": 54}, "notes_on_the_results": {"notes": ["By their coarse meshes of k-points, the list's energies can be several meV off.", "The polarisation is averaged over about 0.1 eV, and is negative since it favours the minority spin.", "The crystal's relaxation began in space group R3 with 36 atoms in the primitive cell, and didn't keep that symmetry.", "The magnetic order is undecided, since the states that were compared may fill their orbitals differently. The values are for the one that ends lowest. Spins are opposed in all of the Cu2–Fe2 pairs at 2.90 Å and in all of the Cu1–Fe1 pairs at 2.98 Å.", "This is the lowest state found from 60 collinear starts. The list's distances and energies, per Cu or Fe atom, are from rougher runs with fewer k-points, on one structure close to the final one. With the two compared states relaxed and with the full k-points, this state lies 39 meV per Cu or Fe atom below parallel spins. The list leaves out further states, from −32 up.", "The starting structure's symmetry leaves electrons in a partly filled degenerate level, so strains that split it were tried too, and led to this state. Parallel spins weren't found with it split alike, so the difference between the two isn't a coupling of spins alone.", "The electrons with a U may settle in several states, and this is the lowest that a search found in this cell.", "The ground state's Fermi level lies about 0.2 eV below a gap of about 0.4 eV, with 1 hole between them for every 36 atoms. The minority spin has a gap of 0.82 eV, with the Fermi level within 0.05 eV of its lower edge.", "The crystal comes out as a metal with its U, which suits insulators: a U favours moments, and an order of charges or orbitals that would open a gap can be missed."]}}